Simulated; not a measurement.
{"formula": "La6TaO12", "space_group": "R-3", "property": "surface energy and work function", "of": {"face": "(2 1 -3 1)", "termination": "O, with O at 0.30 Å and 2 O at 0.43 Å beneath it as cut"}, "method": {"name": "r²SCAN on a slab", "program": "dft", "known_error": "In our r²SCAN tests on four faces of Fe and Ni, work functions were 0.25 to 1.0 eV too low, and Fe's mean surface energy matched measurement; other magnets' are untested."}, "notes": ["The slab was started in the crystal's magnetic order, and no other was tried at the face.", "The surface stress is rough: in our test on one face of a metal, it went from 0.8 to 1.9 N/m with the mesh and the thickness.", "The cut breaks 10.5 La–O (2.34 to 2.67 Å) and 2.1 Ta–O (2.02 Å) bonds per nm², for the two new faces together.", "The slab is bare and stoichiometric. A learned potential (PET-OMat) chose its cut and starting positions, from which r²SCAN relaxed it. A reconstruction may have been missed, and no other thickness was tried.", "The values leave out spin–orbit coupling.", "The remaining notes are on the crystal's structure and ground state.", "Without a U, r²SCAN can turn an insulating oxide or halide with moments into a metal.", "r²SCAN can give a metal moments that are too large, or that the real one lacks, and can choose the wrong order."], "caution": "Some of these results are doubtful; see the notes after them.", "values": {"surface_energy_J_per_m2": 0.64, "work_function_eV": null, "tensile_surface_stress_averaged_over_directions_N_per_m": 1.0, "outer_atoms_move_out_from_slab_middle_A": {"O": -0.36}}, "structure": {"cell": {"a": 10.33, "c": 9.916}, "sites": [["La", "18f", 0.0526, 0.2602, 0.6536], ["Ta", "3a", 0, 0, 0], ["O", "18f", 0.0391, 0.2275, 0.404], ["O", "18f", 0.0407, 0.1833, 0.8934]], "relaxed_in": "r²SCAN", "starting_structure": "a calculated one from the Alexandria database", "slab": {"atoms": 76, "thickness_A": 12.8, "surface_cell": {"a": 6.82, "b": 14.32, "gamma": 77.8}}}, "ground_state": {"method": "r²SCAN", "program": "dft", "energy_above_hull_meV_per_atom": 50, "magnetic_order": "ferromagnetic"}, "notes_on_the_results": {"notes": ["The crystal has next to no gap, but the slab has one of 0.60 eV, and its Fermi level is taken at the middle of that. So its levels are unreliable, and aren't given as values.", "By its gap, even the slab's middle seems to have lost the crystal's carriers. So the surface energy and stress may depend on the slab's thickness, and needn't be a thick crystal's.", "The remaining notes are on the crystal's structure and ground state.", "The ground state's Fermi level lies less than 0.1 eV below a gap of about 4.3 eV, with 1 hole between them for every 19 atoms."]}, "run_times": {"this_property": ["The learned potential PET-OMat, first guess at the structure, which DFT may not use (19 atoms): 13 s on 4 vCPUs (AMD EPYC).", "The learned potential PET-OMat, screening and relaxations of candidate slabs, 5 runs: from 9 s (at most 96 atoms) to 3.7 min (at most 96 atoms, 13 faces) on 16 vCPUs (Intel Xeon), summing to 9.4 min.", "r²SCAN relaxation in a fixed cell, 3 runs (spin-polarised, cell with vacuum): from 3.0 min (38 atoms, 36 k-points, 9 steps) to 16 min (114 atoms, 12 k-points, 9 steps) on 16 vCPUs (AMD EPYC), summing to 27 min.", "r²SCAN single point, 5 runs (spin-polarised): from 2.0 min (38 atoms, 64 k-points, cell with vacuum) to 10 min (114 atoms, 24 k-points, cell with vacuum) on 16 vCPUs (AMD EPYC), summing to 21 min.", "r²SCAN single point (19 atoms, 672 k-points, spin-polarised): 7 s on one H100 GPU.", "r²SCAN single point with band energies, 3 runs (spin-polarised, cell with vacuum): from 2.6 min (38 atoms, 64 k-points, bands at 20 k-points) to 9.6 min (114 atoms, 24 k-points, bands at 11 k-points) on 16 vCPUs (AMD EPYC), summing to 20 min.", "Together these used 21 vCPU-hours and 7 s of an H100.", "These runs were for 3 cuts of its faces together."]}}